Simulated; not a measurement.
{"material": "amorphous Zn₄₆Ga₃₂Sn₂₂ oxide", "family": "amorphous oxide semiconductors", "design": {"base": "Zn", "second": "Sn", "second_percent": 22, "third": "Ga", "third_percent": 32, "fourth": null, "fourth_percent": 0}, "nominal_atomic_percent": {"Ga": 13.45, "O": 57.98, "Sn": 9.24, "Zn": 19.33}, "method": "One cell of this glass, which learned potentials quenched from the melt and DFT then relaxed. One cell's values scatter about the glass's. Springs kept the hot anions from pairing. So fast a quench leaves more disorder than a real glass has, and the composition may really crystallise or unmix. VASP then calculated the cells in r²SCAN+rVV10 at one k-point, without spin. A cell counts as relaxed if no force is over 0.15 eV/Å. A learned potential proposes how the ions follow a strain or a field, and directions in which it slides are pinned. That can leave one cell's modulus a fifth too high. The moduli are Voigt's averages, an upper bound. Neighbours are counted within 1.32 times the cation's usual distance to its three nearest anions, and their means are over the cations. The mean bond length averages each kind of bond's median. The formation energy is from the elements' crystals and molecules, whose runs had their own cutoff and k-meshes, with no correction. The electrons' responses are plain r²SCAN's. The spectrum is of independent electrons on a finer mesh, with the empty bands raised by HSE06's shift. Tauc's line is fitted where α is 30,000 to 200,000 per cm, and no gap is given where it ends well below the cells' lowest transitions. The index is at 633 nm, from ε∞ in a finite field, with that spectrum's dispersion.", "check_against_measurements": {"summary": "Against measurements on dense films and bulk glasses of oxides and oxynitrides, this method's mean error, and its root-mean-square error in a change, were: density 1% low and 5% (45 cases); Young's modulus 18% low and 21% (29 cases); index 1% high and 3% (34 cases); dielectric constant κ 3% low and 37% (76 cases); Tauc gap 13% low and 23% (31 cases, and 1 with no value). Over amorphous materials of all sorts, they were 1% high and 2% for 50 bond lengths, and 1% high and 13% for 53 coordination numbers. No formation energy or thermal conductivity was compared.", "properties": {"density": {"bar": "met", "least_change_taken_as_resolved": "12%"}, "Young's modulus": {"bar": "missed, with an error in a change of 21% (23% among films), against a bar of 11% and 64% for predicting no change", "least_change_taken_as_resolved": "26%"}, "refractive index": {"bar": "missed, with an error in a change of 4.1% among films, against a bar of 3.5% and 19% for predicting no change", "least_change_taken_as_resolved": "7%"}, "dielectric constant κ": {"bar": "missed, with an error in a change of 37% (45% among films), against a bar of 15% and 90% for predicting no change", "least_change_taken_as_resolved": "57%"}, "mean bond length": {"bar": "missed, with an error in a change of 2.7% among films, against a bar of 2% and 22% for predicting no change", "least_change_taken_as_resolved": "4%"}, "mean coordination number": {"bar": "missed, with an error in a change of 13% (15% among films), against a bar of 10% and 69% for predicting no change", "least_change_taken_as_resolved": "17%"}}}, "atoms_in_the_cell": {"Ga": 14, "O": 59, "Sn": 9, "Zn": 20}, "density_g_per_cm3": 5.607, "youngs_modulus_gpa": 94.648, "mean_coordination": 4.581, "mean_bond_length_angstrom": 1.968, "formation_energy_ev_per_atom": -1.736, "bulk_modulus_gpa": 78.823, "shear_modulus_gpa": 36.407, "failures": [], "structure_from_the_learned_potential": {"cubic_cell_side_angstrom": 10.882, "positions_angstrom": {"Ga": [[5.591, 6.867, 7.708], [6.285, 1.04, 1.896], [0.295, 6.716, 1.136], [5.605, 7.25, 3.569], [4.205, 9.654, 2.95], [4.14, 2.452, 6.429], [3.406, 7.279, 0.966], [2.474, 5.543, 7.652], [9.913, 5.521, 6.815], [6.679, 2.417, 4.819], [2.785, 4.54, 0.093], [1.02, 9.62, 10.855], [5.179, 2.009, 9.724], [10.543, 0.827, 8.801]], "O": [[5.442, 3.512, 5.673], [8.11, 9.737, 5.393], [0.638, 2.404, 8.543], [4.409, 5.735, 0.416], [1.333, 7.561, 4.448], [1.855, 0.622, 0.147], [0.075, 10.113, 1.574], [7.121, 5.019, 1.003], [8.97, 3.387, 9.969], [6.116, 2.54, 3.057], [2.008, 6.103, 1.322], [7.745, 10.666, 10.537], [6.183, 0.94, 5.846], [7.534, 7.437, 3.276], [8.676, 4.138, 6.67], [3.679, 3.474, 1.798], [2.7, 4.597, 4.423], [1.127, 2.159, 2.893], [0.804, 5.114, 6.56], [7.742, 0.025, 2.353], [9.667, 5.787, 0.728], [6.555, 7.746, 6.416], [1.537, 9.855, 6.3], [4.178, 7.23, 4.782], [9.582, 6.969, 5.792], [9.256, 0.77, 7.516], [9.705, 5.561, 8.689], [4.118, 1.479, 7.982], [2.804, 3.589, 7.132], [1.926, 5.197, 9.374], [0.583, 10.137, 9.095], [6.621, 5.626, 8.733], [5.702, 9.342, 4.02], [5.439, 7.982, 9.221], [4.246, 5.819, 7.125], [10.647, 10.616, 4.266], [10.3, 4.833, 3.928], [2.549, 9.757, 3.727], [1.075, 3.621, 0.326], [2.736, 8.933, 0.426], [4.217, 9.52, 6.609], [6.276, 2.296, 0.492], [6.766, 2.481, 8.704], [6.496, 10.269, 7.915], [4.655, 8.033, 2.101], [2.095, 7.411, 7.318], [4.94, 0.154, 10.013], [3.229, 1.616, 4.949], [0.266, 2.055, 5.393], [8.737, 8.497, 8.506], [7.617, 7.682, 10.848], [5.534, 5.385, 3.438], [10.004, 1.044, 10.608], [9.635, 2.574, 1.923], [10.302, 7.599, 2.595], [4.596, 0.291, 2.039], [0.179, 7.93, 10.633], [3.812, 3.181, 10.086], [8.483, 2.048, 4.682]], "Sn": [[2.864, 2.907, 3.497], [10.123, 2.849, 3.867], [7.104, 9.14, 9.486], [6.107, 9.731, 5.964], [7.936, 4.217, 8.481], [5.57, 4.152, 1.858], [2.786, 8.396, 5.643], [0.563, 9.099, 3.348], [0.518, 1.838, 0.969]], "Zn": [[4.414, 10.431, 8.274], [9.394, 0.405, 5.593], [6.093, 6.374, 10.471], [0.943, 3.166, 6.715], [7.998, 1.702, 10.301], [4.437, 5.235, 5.209], [9.449, 7.202, 9.776], [9.12, 10.524, 1.03], [9.263, 6.546, 3.975], [1.113, 5.662, 4.599], [8.877, 4.054, 0.927], [2.548, 2.487, 8.846], [1.025, 8.843, 7.876], [8.498, 8.235, 6.653], [0.122, 4.249, 9.567], [8.129, 6.758, 1.554], [1.505, 0.479, 5.132], [7.364, 1.089, 7.481], [3.592, 10.771, 0.404], [7.7, 9.413, 3.492]]}}, "structure_relaxed_by_dft": {"cubic_cell_side_angstrom": 10.836, "positions_angstrom": {"Ga": [[5.55, 6.853, 7.668], [6.244, 1.059, 1.908], [0.316, 6.685, 1.104], [5.606, 7.235, 3.564], [4.185, 9.623, 2.944], [4.157, 2.395, 6.444], [3.42, 7.251, 0.962], [2.452, 5.48, 7.632], [9.887, 5.496, 6.75], [6.654, 2.439, 4.821], [2.768, 4.502, 0.11], [1.031, 9.595, 10.767], [5.156, 1.976, 9.684], [10.473, 0.846, 8.768]], "O": [[5.434, 3.523, 5.706], [8.054, 9.729, 5.401], [0.613, 2.419, 8.518], [4.426, 5.698, 0.43], [1.328, 7.5, 4.38], [1.892, 0.666, 0.058], [0.117, 10.115, 1.545], [7.13, 5.009, 1.006], [8.929, 3.377, 9.908], [6.042, 2.559, 3.068], [2.025, 6.077, 1.337], [7.726, 10.645, 10.499], [6.078, 0.959, 5.826], [7.534, 7.419, 3.271], [8.596, 4.148, 6.59], [3.667, 3.467, 1.772], [2.713, 4.51, 4.383], [1.171, 2.09, 2.898], [0.819, 5.058, 6.498], [7.701, 0.04, 2.349], [9.643, 5.768, 0.662], [6.513, 7.709, 6.355], [1.454, 9.775, 6.235], [4.128, 7.196, 4.725], [9.579, 6.981, 5.762], [9.184, 0.801, 7.49], [9.658, 5.547, 8.619], [4.084, 1.397, 8.001], [2.813, 3.532, 7.151], [1.904, 5.206, 9.37], [0.579, 10.112, 9.02], [6.594, 5.627, 8.694], [5.688, 9.316, 4.004], [5.369, 7.986, 9.176], [4.205, 5.808, 7.08], [10.538, 10.553, 4.2], [10.251, 4.801, 3.894], [2.514, 9.734, 3.697], [1.05, 3.612, 0.363], [2.733, 8.908, 0.441], [4.164, 9.441, 6.599], [6.251, 2.308, 0.497], [6.714, 2.493, 8.65], [6.457, 10.231, 7.879], [4.684, 8.027, 2.066], [2.029, 7.351, 7.291], [4.988, 0.1, 10.028], [3.244, 1.554, 4.959], [0.246, 2.004, 5.387], [8.683, 8.488, 8.479], [7.561, 7.68, 10.815], [5.55, 5.367, 3.428], [9.97, 1.052, 10.58], [9.606, 2.544, 1.928], [10.24, 7.579, 2.544], [4.52, 0.37, 2.097], [0.197, 7.905, 10.553], [3.794, 3.164, 10.036], [8.439, 2.031, 4.662]], "Sn": [[2.936, 2.813, 3.471], [10.087, 2.815, 3.858], [7.049, 9.132, 9.47], [6.05, 9.7, 5.944], [7.896, 4.209, 8.423], [5.553, 4.162, 1.828], [2.742, 8.323, 5.632], [0.563, 9.06, 3.309], [0.544, 1.809, 0.98]], "Zn": [[4.384, 10.3, 8.299], [9.377, 0.399, 5.593], [6.083, 6.359, 10.436], [0.972, 3.118, 6.682], [7.962, 1.709, 10.256], [4.424, 5.209, 5.176], [9.403, 7.177, 9.72], [9.093, 10.514, 1.044], [9.232, 6.522, 3.959], [1.146, 5.598, 4.528], [8.872, 4.031, 0.928], [2.509, 2.377, 8.863], [0.916, 8.768, 7.812], [8.452, 8.21, 6.625], [0.11, 4.249, 9.541], [8.128, 6.754, 1.545], [1.506, 0.456, 5.076], [7.299, 1.103, 7.429], [3.595, 10.735, 0.431], [7.715, 9.394, 3.503]]}}, "run_times": ["melt and quench on the learned potential PET-MAD-S 1.6 (with VASP's single points, to correct its pressure), 6 runs (98 to 102 atoms): 2,088 to 9,646 s each on 16 vCPUs (AMD EPYC, Intel Xeon).", "r²SCAN+rVV10 relaxation in VASP, 6 runs (98 to 102 atoms): 708 to 1,256 s each on 16 vCPUs (AMD EPYC, Intel Xeon).", "r²SCAN response to a field in VASP, 4 runs (98 to 102 atoms): 2,532 to 3,467 s each on 16 vCPUs (AMD EPYC).", "r²SCAN+rVV10 force constants in VASP, 4 runs (98 to 102 atoms): 1,656 to 2,167 s each on 16 vCPUs (AMD EPYC, Intel Xeon).", "r²SCAN+rVV10 elastic constants in VASP, 6 runs (98 to 102 atoms): 2,486 to 8,417 s each on 16 vCPUs (AMD EPYC).", "HSE06 levels in VASP, 4 runs (98 to 102 atoms): 314 to 389 s each on 16 vCPUs (AMD EPYC, Intel Xeon).", "r²SCAN optical spectrum in VASP, 4 runs (98 to 102 atoms): 1,109 to 2,379 s each on 16 vCPUs (AMD EPYC, Intel Xeon)."]}